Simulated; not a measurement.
{"formula": "CaIr2Ga2", "space_group": "P4/nmm", "property": "Mössbauer parameters", "of": {"nucleus": "193Ir"}, "method": {"name": "r²SCAN", "program": "dft", "known_error": "These runs use's own PAW data, which differ from the ground state's."}, "notes": ["Spin–orbit coupling is left out, which can move the gradients at and beside Ir. In our tests it moved some heavy elements' by next to nothing, and Bi's in Bi₂Se₃ by over half."], "values": {"sites": {"Ir1": {"isomer_shift_mm_per_s": -0.18, "quadrupole_splitting_mm_per_s": 4.06, "Vzz_1e21_V_per_m2": 26.3, "asymmetry": 0, "Vzz_axis": "along c"}, "Ir2": {"isomer_shift_mm_per_s": 1.15, "quadrupole_splitting_mm_per_s": -1.21, "Vzz_1e21_V_per_m2": -7.83, "asymmetry": 0, "Vzz_axis": "along c (towards a neighbouring Ga)"}}, "mean_isomer_shift_mm_per_s": 0.49}, "structure": {"origin_choice": 2, "cell": {"a": 4.237, "c": 10.121}, "sites": [["Ca", "2c", 0.25, 0.25, 0.2383], ["Ir", "2a", 0.75, 0.25, 0], ["Ir", "2c", 0.25, 0.25, 0.6289], ["Ga", "2b", 0.75, 0.25, 0.5], ["Ga", "2c", 0.25, 0.25, 0.8727]], "relaxed_in": "r²SCAN", "starting_structure": "a calculated one from the Open Quantum Materials Database"}, "ground_state": {"method": "r²SCAN", "program": "dft", "energy_above_hull_meV_per_atom": 0, "magnetic_order": "none"}, "notes_on_the_results": {"notes": ["The parameters are for atoms at rest. Velocities are for the γ ray of 73 keV. The splitting has the sign of eQVzz, for the ground level's tabulated quadrupole moment Q of +751 mb (Stone, IAEA, INDC(NDS)-0833, 2021). A site's number counts its element's sites in the structure's order.", "By Löwdin's projections in the DFT code, Ir1's d orbitals hold 8.17 electrons, and dxy + dx²−y² − (dxz + dyz)/2 − dz² is −0.18, with z along the axis of Vzz; Ir2's d orbitals hold 8.26 electrons, and dxy + dx²−y² − (dxz + dyz)/2 − dz² is +0.03, with z along the axis of Vzz. These counts move charge from anions to cations, so they compare only between sites with like neighbours, and to about 0.03 electron. A positive imbalance makes Vzz more positive, but uneven p orbitals, which aren't counted, often outweigh it.", "The isomer shift is against Ir metal, from the density at the nucleus by a straight line that is fitted to the measured shifts of 7 sites. So few sites make the known error itself unsure, and five of them are complex ions, which we calculated in salts of our own choice."]}, "run_times": {"this_property": ["r²SCAN single point with electric field gradients (10 atoms, 2,250 k-points): 2.5 min on 4 vCPUs (Intel Xeon).", "r²SCAN single point with electric field gradients on a coarser k-mesh as a check (10 atoms, 1,024 k-points): 43 s on 4 vCPUs (Intel Xeon).", "r²SCAN single point (10 atoms, 486 k-points): 24 s on 4 vCPUs (AMD EPYC).", "Together these used 14 vCPU-minutes."]}}